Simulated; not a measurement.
{"formula": "Sn3P4", "space_group": "C2/m", "property": "relaxed structure and formation energy", "method": {"name": "r²SCAN", "program": "dft", "known_error": "On compounds other than oxides and halides in our tests, it missed measured formation enthalpies by 0.06 eV per atom and volumes by 1.6% on average. Its competing phases and elements may have used any of our builds. Put on one zero, their energies agreed within 0.13 meV per atom in nine of ten, but about one magnetic run in fifty ended in another state."}, "notes": ["A learned potential took the relaxation's first steps, and DFT finished it. No distortion of lower symmetry was looked for, except any that an order of spins or orbitals brings, so the crystal may be unstable against one.", "The values with spin–orbit coupling rest on a further run, with no atom moved. All the others leave it out.", "The hull is built from a list of measured and predicted phases of these elements, in the same method. Most of those were relaxed by a learned potential and then loosely by DFT, which in a few left the potential's cell as it was.", "The states at the Fermi level are averaged over about 0.1 eV.", "A label such as Sn1 counts that element's sites, in the structure's order.", "The formation energy is relative to grey Sn and black P (measured enthalpies usually start from red P or else from white P, which lies higher).", "r²SCAN puts grey tin, the reference for Sn, about 0.1 eV per atom too far below white tin, the metal (against the real difference in Mehl et al., arXiv:2010.07168). So a metal's formation energy can be about 0.1 eV too high for each Sn atom, as our fit to measured intermetallics also finds, with a wide scatter. That changes its energy above the hull only where elemental Sn is a competing phase."], "values": {"formation_energy_eV_per_atom": 0.041, "energy_above_hull_meV_per_atom": 88, "cohesive_energy_eV_per_atom": 3.29, "band_gap_eV": 0.0, "states_at_fermi_level_per_eV_per_atom": 0.27, "unenhanced_sommerfeld_coefficient_mJ_per_K2_per_mol_of_atoms": 0.64, "density_g_per_cm3": 4.95, "volume_Å3_per_atom": 23.0, "magnetic_order": "none", "formation_energy_with_spin_orbit_eV_per_atom": 0.046, "band_gap_with_spin_orbit_eV": 0.0, "states_at_fermi_level_with_spin_orbit_per_eV_per_atom": 0.27, "dimensions_of_bonding": 3, "is_polar": false, "nearest_neighbours_Å": {"P–P": 2.13, "Sn–P": 2.58}, "neighbours": {"Sn1": "6 P (4 at 2.73 and 2 at 2.79 Å) [SnP₆ octahedron]", "Sn2": "5 P (1 at 2.58, 2 at 2.64 and 2 at 2.85 Å) [SnP₅ square pyramid]", "P1": "1 P at 2.13 Å and 3 Sn (2 at 2.64 and 1 at 2.79 Å)", "P2": "5 Sn (1 at 2.58, 2 at 2.73 and 2 at 2.85 Å)"}, "shortest_distances_of_other_pairs_Å": {"Sn–Sn": 3.73}, "lowest_mixture_of_other_formulas": [{"formula": "SnP", "space_group": "P-3", "share_of_atoms": 0.571, "formation_energy_eV_per_atom": -0.053, "structure_is_from": "our own calculations"}, {"formula": "SnP2", "space_group": "Pa-3", "share_of_atoms": 0.429, "formation_energy_eV_per_atom": -0.038, "structure_is_by_analogy": true}], "energy_above_that_mixture_meV_per_atom": 88}, "structure": {"cell": {"a": 14.151, "b": 3.876, "c": 6.568, "beta": 116.66}, "sites": [["Sn", "2a", 0, 0, 0], ["Sn", "4i", 0.311, 0, 0.2712], ["P", "4i", 0.0676, 0, 0.4689], ["P", "4i", 0.3528, 0, 0.9272]], "relaxed_in": "r²SCAN", "before_relaxation": {"source": "a calculated one from the Open Quantum Materials Database", "space_group": "C2/m", "cell": {"a": 14.216, "b": 3.898, "c": 6.62, "beta": 116.28}, "sites": [["Sn", "2a", 0, 0, 0], ["Sn", "4i", 0.3103, 0, 0.27], ["P", "4i", 0.0673, 0, 0.4674], ["P", "4i", 0.3524, 0, 0.9248]]}}, "notes_on_the_results": {"notes": ["Through its 6 P, Sn1 shares edges with 4 Sn, and corners with 12 Sn (Sn–P–Sn 108 to 165°). Through its 5 P, Sn2 shares edges with 5 Sn, and corners with 6 Sn (Sn–P–Sn 108 to 165°).", "Another structure of this formula, one built by analogy with a form of Sn₃As₄, in space group P-43m, lies 7 meV per atom below the crystal. That structure has a formation energy of 0.034 eV per atom and 25.3 Å³ per atom, and is listed with 7 atoms in its primitive cell. On its own mesh of k-points, that structure's gap is 1.1 eV in r²SCAN.", "No moments survive from a start with parallel spins.", "Its electrons could fill whole bands, but these overlap the next by at least 1.72 eV."]}, "run_times": {"relaxation_and_ground_state": ["The learned potential PET-MAD, first guess at the structure, which DFT may not use (7 atoms): 9 s on 4 vCPUs (AMD EPYC).", "r²SCAN single point, 3 runs (7 atoms): from 9 s (192 k-points, light settings) to 16 s (192 k-points, spin-polarised, light settings) on 4 vCPUs (Intel Xeon), summing to 39 s.", "r²SCAN single point (7 atoms, 640 k-points): 10 s on 16 vCPUs (Intel Xeon).", "r²SCAN relaxation, 2 runs (7 atoms): 15 s (240 k-points, 6 steps) and 17 s (640 k-points, 4 steps) on 16 vCPUs (Intel Xeon).", "r²SCAN single point with band energies (7 atoms, 288 k-points, bands at 372 k-points): 10 s on 16 vCPUs (Intel Xeon).", "r²SCAN single point with density of states (7 atoms, 135 k-points, 1,080-point k-mesh for the density of states): 11 s on 16 vCPUs (Intel Xeon).", "r²SCAN+SOC single point with density of states (7 atoms, 135 k-points, 1,080-point k-mesh for the density of states): 34 s on 16 vCPUs (Intel Xeon).", "Together these used 29 vCPU-minutes."]}}